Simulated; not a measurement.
{"formula": "RbAgO", "space_group": "I4/mmm", "property": "phonon spectrum", "method": {"name": "harmonic phonons by finite displacements in r²SCAN", "program": "The DFT code for the forces and phonopy 4.13 for the interpolation, with our own scripts for the force constants and sums", "known_error": "In our tests of r²SCAN on insulators without moments, the highest optical frequency at Γ, without any longitudinal shift, was typically 1.3% from the measured one (91 crystals) and the entropy at 298 K 1.2% (62), with nine in ten within about 6 and 4%, but one soft polar mode was 30% too low."}, "notes": ["The force constants are from frozen waves at 4 distinct wavevectors, on a superlattice that is at least 11 Å across.", "The LO–TO splitting is from Born charges and ε∞ found by perturbation theory with r²SCAN.", "The optical frequencies at Γ are without the shift of the longitudinal modes.", "The sums over the modes are given whether or not the crystal survives to each temperature, and leave out anharmonicity and thermal expansion.", "An instability between the calculated wavevectors could be missed, as could a weak one to a uniform strain.", "The Debye temperature is that of a Debye spectrum with the same mean frequency, and can lie far from the usual one, which rests on the sound waves.", "The dispersion's lines are in the reciprocal axes of the conventional cell, and run from Γ up to the wave that doubles the primitive cell. A point with * is interpolated, which is least sure for the lowest branches, and can make a real mode imaginary. At ζ = 0 the longitudinal modes have their shift for that direction.", "Wavevectors q are in the reciprocal axes of the conventional cell. After ≡ comes the shortest equivalent one.", "The remaining notes are on the crystal's structure and ground state.", "r²SCAN puts Cu's and Ag's filled d levels too high, so such a compound's gap is typically 0.8 to 1.5 eV too narrow, and can close."], "values": {"has_imaginary_modes": false, "highest_frequency_cm-1": 542, "optical_frequencies_at_gamma_cm-1": [41, 41, 56, 59, 64, 74, 74, 83, 88, 95, 96, 96, 97, 98, 98, 98, 102, 117, 122, 140, 140, 172, 214, 214, 247, 439, 439, 458, 463, 482, 500, 500, 500], "highest_longitudinal_frequency_at_gamma_cm-1": 542, "frequencies_at_zone_boundary_cm-1": {"q = (1/2, 1/2, 0)": [24, 31, 34, 37, 56, 58, 69, 70, 71, 77, 80, 86, 86, 90, 92, 93, 93, 95, 101, 110, 121, 122, 137, 138, 170, 212, 216, 249, 436, 448, 460, 468, 480, 501, 502, 536], "q = (1/2, 0, 1/2)": [33, 43, 49, 61, 64, 68, 69, 74, 77, 77, 81, 82, 83, 84, 89, 90, 91, 104, 107, 110, 119, 127, 138, 139, 198, 237, 243, 271, 440, 447, 456, 468, 473, 502, 506, 514], "q = (0, 0, 1) ≡ (1, 0, 0)": [42, 42, 45, 45, 46, 48, 61, 68, 68, 74, 84, 86, 87, 90, 92, 95, 95, 98, 98, 113, 119, 120, 135, 135, 168, 214, 214, 251, 447, 450, 450, 466, 472, 514, 514, 533]}, "dispersion_cm-1": {"(ζ, 0, 0)": {"ζ = 0": [0, 0, 0, 41, 41, 56, 59, 64, 74, 76, 83, 88, 95, 96, 97, 98, 98, 98, 102, 105, 117, 122, 140, 146, 172, 214, 214, 247, 439, 440, 458, 463, 482, 500, 500, 542], "ζ = 1/2*": [21, 33, 43, 44, 47, 52, 63, 64, 75, 77, 79, 86, 88, 89, 91, 95, 97, 98, 102, 110, 118, 126, 137, 140, 170, 214, 215, 249, 438, 447, 456, 467, 476, 505, 505, 538], "ζ = 1": [42, 42, 45, 45, 46, 48, 61, 68, 68, 74, 84, 86, 87, 90, 92, 95, 95, 98, 98, 113, 119, 120, 135, 135, 168, 214, 214, 251, 447, 450, 450, 466, 472, 514, 514, 533]}, "(ζ, ζ, 0)": {"ζ = 0": [0, 0, 0, 41, 41, 56, 59, 64, 74, 76, 83, 88, 95, 96, 97, 98, 98, 98, 102, 105, 117, 122, 140, 146, 172, 214, 214, 247, 439, 440, 458, 463, 482, 500, 500, 542], "ζ = 1/4*": [14, 19, 37, 39, 47, 49, 66, 66, 73, 78, 83, 87, 87, 92, 93, 95, 97, 100, 102, 107, 120, 122, 139, 141, 171, 213, 215, 248, 437, 443, 461, 466, 480, 499, 502, 539], "ζ = 1/2": [24, 31, 34, 37, 56, 58, 69, 70, 71, 77, 80, 86, 86, 90, 92, 93, 93, 95, 101, 110, 121, 122, 137, 138, 170, 212, 216, 249, 436, 448, 460, 468, 480, 501, 502, 536]}, "(0, 0, ζ)": {"ζ = 0": [0, 0, 0, 41, 41, 56, 59, 64, 74, 74, 83, 88, 96, 96, 97, 98, 98, 98, 102, 111, 117, 122, 140, 140, 172, 214, 214, 281, 439, 439, 458, 463, 482, 500, 500, 500], "ζ = 1/2*": [30, 30, 60, 62, 62, 64, 70, 73, 78, 78, 81, 81, 82, 85, 85, 92, 96, 105, 105, 114, 119, 122, 139, 139, 201, 237, 237, 277, 444, 444, 454, 465, 478, 504, 504, 511], "ζ = 1": [42, 42, 45, 45, 46, 48, 61, 68, 68, 74, 84, 86, 87, 90, 92, 95, 95, 98, 98, 113, 119, 120, 135, 135, 168, 214, 214, 251, 447, 450, 450, 466, 472, 514, 514, 533]}}, "density_of_states": {"bin_width_cm-1": 40, "percent_of_modes": [5, 23, 29, 9, 3, 5, 3, 0, 0, 0, 2, 12, 7, 2]}, "mean_frequency_cm-1": 187, "mean_frequency_by_element_cm-1": {"Rb": 84, "Ag": 115, "O": 363}, "debye_temperature_of_the_mean_frequency_K": 359, "widest_gap_cm-1": 155, "branch_groups": [{"branches": 22, "range_cm-1": [0, 127], "kinetic_energy_percent": {"Rb": 53, "Ag": 43}}, {"branches": 2, "range_cm-1": [135, 146], "kinetic_energy_percent": {"Ag": 84}}, {"branches": 1, "range_cm-1": [168, 201], "kinetic_energy_percent": {"O": 93}}, {"branches": 3, "range_cm-1": [213, 281], "kinetic_energy_percent": {"O": 94}}, {"branches": 5, "range_cm-1": [436, 482], "kinetic_energy_percent": {"O": 96}}, {"branches": 3, "range_cm-1": [499, 542], "kinetic_energy_percent": {"O": 81, "Ag": 19}}], "zero_point_energy_meV_per_atom": 34.8, "vibrational_free_energy_meV_per_atom": {"50 K": 34, "100 K": 27, "200 K": 4, "298 K": -31, "600 K": -177, "1000 K": -429}, "vibrational_entropy_J_per_K_mol_atoms": {"50 K": 6.9, "100 K": 16.3, "200 K": 29.0, "298 K": 37.6, "600 K": 54.1, "1000 K": 66.6}, "isochoric_heat_capacity_J_per_K_mol_atoms": {"50 K": 10.6, "100 K": 16.1, "200 K": 20.6, "298 K": 22.5, "600 K": 24.2, "1000 K": 24.7}, "isochoric_specific_heat_at_298_K_J_per_g_K": 0.323, "mean_on_site_force_constant_N_per_m": {"Rb": 39, "Ag": 158, "O": 144}, "rms_displacement_along_one_axis_at_298_K_Å": {"Rb": 0.14, "Ag": 0.131, "O": 0.135}, "rms_displacement_along_one_axis_at_0_K_Å": {"Rb": 0.052, "Ag": 0.046, "O": 0.065}, "rms_displacement_by_axis_at_298_K_Å": {"Rb": {"c": 0.134, "perpendicular to c": 0.142}, "Ag": {"c": 0.142, "perpendicular to c": 0.125}, "O": {"c": 0.153, "perpendicular to c": 0.126}}}, "structure": {"cell": {"a": 10.043, "c": 5.794}, "sites": [["Rb", "8i", 0.3144, 0, 0], ["Ag", "8h", 0.3549, 0.3549, 0], ["O", "8j", 0.2111, 0.5, 0]], "relaxed_in": "r²SCAN", "starting_structure": "a measured one from the Crystallography Open Database"}, "ground_state": {"method": "r²SCAN", "program": "dft", "energy_above_hull_meV_per_atom": 0, "magnetic_order": "none"}, "notes_on_the_results": {"notes": ["The zone's boundary is listed only where a wave doubles the cell. The softest mode there has 48% of its kinetic energy on Rb, 42% on Ag and 10% on O, and moves the atoms mostly along c."]}, "run_times": {"this_property": ["r²SCAN single point, 26 runs: from 15 s (12 atoms, 128 k-points) to 39 s (24 atoms, 64 k-points) on 16 vCPUs (AMD EPYC), summing to 12 min.", "r²SCAN DFPT permittivity and Born charges with their ground state (12 atoms, 48 k-points, further k-points of its own for the field's response): 15 s on 16 vCPUs (AMD EPYC).", "phonopy, phonon spectrum and thermal properties from given force constants (12 atoms): 3 s on 4 vCPUs (AMD EPYC).", "phonopy, phonon density of states from given force constants (12 atoms): 2 s on 4 vCPUs (AMD EPYC).", "phonopy, phonon dispersion from given force constants (12 atoms): 1 s on 4 vCPUs (AMD EPYC).", "Together these used 3.3 vCPU-hours."]}}